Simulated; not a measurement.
{"formula": "Al2O3", "space_group": "C2/m", "property": "doping limits", "method": {"name": "r²SCAN supercells of the charged native defects, at one k-point, corrected for their size, and set against HSE06's band edges, with the energies of some that come near setting a limit from a larger supercell of 190 atoms", "program": "VASP 6.6.1, with our DFT code for the band edges and the permittivity, and pydefect 0.10.1 for the correction", "known_error": "Where two crystals' limits differed by 0.75 eV or more, the one with the lower value had reached the higher measured carrier density in 26 of 26 p-type pairs, mostly against three oxides, and 36 of 47 n-type ones, and in wide gaps the limits can be too hopeful by 0.7 eV or more."}, "notes": ["The limits are from vacancies of Al and O; interstitial Al and O; the antisites O on Al and Al on O. Net charges are in brackets, with any spin. With its electrons paired, each is taken at its usual charges, or, if it has none, at growing charges of both signs, up to one that is too great for it, and beyond 4 only as far as its ions' full charges lead. Unpaired electrons are tried where one of those states has a level for them. A listed state needn't be the defect's stable one anywhere in the gap, and at a high charge may include carriers that the host traps beside it. The supercell has 100 atoms, and its images lie 10.2 Å apart. There, at one mean-value k-point, away from Γ, VASP relaxed 88 defect structures with PBEsol, and then, with r²SCAN, each defect's best at each charge that it held. A relaxation stops, often at its first step in the second functional, once it is predicted to gain under 4 meV more in the first or 8 meV in the second, and that gain is counted. One that runs out of steps may have up to 50 meV left. The size correction (after Kumagai and Oba) uses a static permittivity of 8.0 to 8.5 by axis.", "A limit is the Fermi level at which the first of these native defects costs nothing, and says nothing of whether a dopant dissolves or is shallow.", "The remaining notes are on the crystal's structure and ground state.", "A real form can lie above another if it is made at high pressure or temperature. DFT can also misrank two forms, as r²SCAN puts rutile above anatase, and hcp Co above bcc.", "The gap in r²SCAN is typically 20 to 30% too narrow, by our tests."], "caution": "Some of these results are doubtful; see the notes after them.", "values": {"host_band_gap_eV": 6.56, "p_type_limit_above_valence_band_eV": 0.48, "n_type_limit_below_conduction_band_eV": 0.47, "growth_for_these_limits": "the best for each doping", "are_only_lower_bounds": true}, "structure": {"cell": {"a": 11.809, "b": 2.91, "c": 5.62, "beta": 104.05}, "sites": [["Al", "4i", 0.0904, 0, 0.2957], ["Al", "4i", 0.342, 0, 0.1828], ["O", "4i", 0.1606, 0, 0.6089], ["O", "4i", 0.1735, 0, 0.067], ["O", "4i", 0.4952, 0, 0.7573]], "relaxed_in": "r²SCAN", "starting_structure": "a measured one from the Crystallography Open Database"}, "ground_state": {"method": "r²SCAN", "program": "our DFT code", "energy_above_hull_meV_per_atom": 21, "magnetic_order": "none"}, "notes_on_the_results": {"notes": ["Aligned by the mean electrostatic potential, HSE06's valence-band top lies 0.91 eV below r²SCAN's, and its conduction-band bottom 0.09 eV above r²SCAN's, whose gap is 5.56 eV with the supercell's settings. The chemical potentials are bounded by the crystal's competing phases, calculated in our DFT code with r²SCAN at 0 K, and by O₂ at 1000 K and 1 bar, with free energies from CODATA and the NIST-JANAF tables. Any lower form of its own formula is ignored.", "With r²SCAN, VASP also relaxed the defects that come within 0.2 eV of setting a limit in a larger supercell, of 190 atoms whose images lie 12.9 Å apart, and corrected them likewise. That changed their energies by +0.04 eV for the O vacancy (2+), +0.29 eV for interstitial Al (3+) and +0.20 eV for the Al vacancy (3−). The results include those changes, while the structures and the other defects' energies are the first cell's. The first cell alone gave a p-type limit of 0.50 eV and an n-type limit of 0.54 eV. In our tests, doubling the cell once more moved such defects' pinning levels by 0.03 eV on average, either way, and by 0.16 at most.", "p-type limit: 0.48 eV, counted from the valence-band top into the gap. With the Fermi level there, the O vacancy (2+) costs nothing. This is in the growth that favours p-type doping most, with chemical potentials, counted from the elements at 0 K, of −6.57 eV for Al and −1.10 eV for O, in equilibrium with O₂ gas at 1000 K and 1 bar.", "In that growth, with the Fermi level at the valence-band top, the formation energies, in the order in which the donors would pin it, are −0.96 eV for the O vacancy (2+), −0.63 eV for interstitial Al (3+), −0.59 eV for Al on O (5+), 1.88 eV for Al on O (4+, spin 1/2), 3.52 eV for Al on O (3+), 3.24 eV for the O vacancy (+, spin 1/2), 8.35 eV for Al on O (2+, spin 1/2), 6.58 eV for O on Al (+) and 13.15 eV for Al on O (+). Around the O vacancy (2+), one Al atom nearby moves 1.2 Å away from the site, and then has 3 O at 1.76 Å.", "n-type limit: 0.47 eV, counted from the conduction-band bottom into the gap. With the Fermi level there, the Al vacancy (3−) costs nothing. This is in the growth that favours n-type doping most, with chemical potentials, counted from the elements at 0 K, of 0.00 eV for Al and −5.48 eV for O, in equilibrium with elemental Al.", "In that growth, with the Fermi level at the conduction-band bottom, the formation energies, in the order in which the acceptors would pin it, are −1.42 eV for the Al vacancy (3−), 3.17 eV for O on Al (5−), 1.56 eV for interstitial O (2−), 2.68 eV for the Al vacancy (2−, spin 1/2), 5.40 eV for O on Al (4−, spin 1/2), 6.22 eV for Al on O (3−), 7.18 eV for O on Al (3−), 6.20 eV for Al on O (2−, spin 1/2), 4.77 eV for interstitial O (−, spin 1/2), 10.29 eV for O on Al (2−, spin 1/2), 6.83 eV for Al on O (−) and 13.96 eV for O on Al (−). Where a defect costs more at a greater charge, by these energies it never takes that charge with the Fermi level in the gap. Around the Al vacancy (3−), one Al atom nearby moves 1.7 Å, to lie between two empty sites, and then has 6 O at 1.86 to 1.93 Å.", "HSE06 often falls short in a gap this wide. DD-RSH-CAM, a hybrid whose exact exchange follows the crystal's screening in r²SCAN, puts the band edges 8.7 eV apart, by our DFT code and without spin–orbit coupling. In oxides that is often 0.5 eV or more too wide. With its edges in place of HSE06's, the same defects would give a p-type limit of 2.05 eV and an n-type limit of 1.01 eV. That can't be trusted across so large a difference, but the limits from HSE06 are probably too hopeful.", "O on Al (3+) and O on Al (2+) are left out, since each doesn't hold that charge here, and takes electrons from the valence band or from distant atoms. Whether a defect holds a charge was tested only in PBEsol or r²SCAN, so a state that is left out might be held with the Fermi level between r²SCAN's band edge and HSE06's. The p-type limit lies beyond r²SCAN's own band edge, so such a state could pin the Fermi level sooner.", "A self-trapped hole in the perfect crystal, which isn't counted here, costs nothing with the Fermi level 0.68 eV above the valence-band top, so by this method it pins the Fermi level there first.", "The remaining notes are on the crystal's structure and ground state.", "The crystal lies 21 meV per atom above another structure of this formula, a measured one (COD 2300448) in space group R-3c."]}, "run_times": {"this_property": ["Our DFT code, r²SCAN single point (10 atoms, 96 k-points): 4 s on 4 vCPUs (AMD EPYC 9R45).", "Our DFT code, HSE06 single point with band energies (10 atoms, 80 k-points, bands at 3 k-points): 26 s on 16 vCPUs (AMD EPYC).", "Our DFT code, r²SCAN single point with band energies (10 atoms, 200 k-points, bands at 4 k-points): 7 s on 4 vCPUs (AMD EPYC).", "Our DFT code, r²SCAN DFPT Γ-point phonons, permittivity and Born charges with their ground state (10 atoms, 96 k-points, further k-points of its own for the field's response): 26 s on 4 vCPUs (Intel Xeon 6975P-C).", "pydefect, finite-size charge corrections, 112 runs: 2 to 3 s each on 4 vCPUs, summing to 3.9 min.", "Our DFT code, r²SCAN DFPT permittivity and Born charges with their ground state (10 atoms, 96 k-points, further k-points of its own for the field's response): 11 s on 4 vCPUs (Intel Xeon 6975P-C).", "Our DFT code, RPA@r²SCAN dielectric matrix at one q-point with its ground state (10 atoms, 6 k-points, 841 empty bands, 150 eV screening cutoff): 10 s on 4 vCPUs (AMD EPYC).", "Our DFT code, DD-RSH-CAM single point (10 atoms, 80 k-points): 19 s on 16 vCPUs (Intel Xeon).", "Our DFT code, DD-RSH-CAM's screened stand-in single point with band energies (10 atoms, 80 k-points, bands at 3 k-points): 31 s on 16 vCPUs (AMD EPYC).", "Its runs, timed or not, include those on the perfect crystal, and any on an element, but not those behind its hull of competing phases."]}}